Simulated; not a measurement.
{"formula": "NaEuGeO4", "space_group": "Pnma", "property": "magnetic ground state among collinear orders", "method": {"name": "r²SCAN", "program": "dft", "known_error": "On compounds whose moments are Eu's in our tests, it told rightly whether a magnet has a net moment or is an antiferromagnet in 40 of 65, gave a net moment to 25 of the 51 antiferromagnets, and gave moments to all 6 that have no magnetic order. Its competing phases and elements may have used one too. Put on one zero, their energies agreed within 0.13 meV per atom in nine of ten, but about one magnetic run in fifty ended in another state."}, "notes": ["The moments are spins alone, and a site's is that within a sphere whose radius is about 0.4 of its atom's shortest bond.", "A label such as O1 counts that element's sites, in the structure's order.", "r²SCAN puts Eu's filled 4f levels too high, which narrows the gap of a compound of divalent Eu or closes it, and its volume can be 5% too small. It also binds trivalent Eu too weakly, by about 0.6 eV for each Eu atom beyond its usual error, in our test against measurement.", "Beside the open 4f shell of trivalent Ce, Eu or Yb, the gap in r²SCAN usually opens at the 4f levels, and was 4 to 8 times too narrow in our tests on five oxides."], "caution": "Some of these results are doubtful; see the notes after them.", "structure": {"cell": {"a": 11.533, "b": 6.612, "c": 5.262}, "sites": [["Na", "4a", 0, 0, 0], ["Eu", "4c", 0.2222, 0.25, 0.4916], ["Ge", "4c", 0.4064, 0.25, 0.9383], ["O", "4c", 0.0475, 0.25, 0.6837], ["O", "4c", 0.3953, 0.25, 0.2671], ["O", "8d", 0.1677, 0.5454, 0.2889]], "relaxed_in": "r²SCAN", "starting_structure": "a calculated one from the Materials Project"}, "values": {"magnetic_order": "ferromagnetic", "kind_of_order_is_decided_in_this_method": true, "net_moment_μB_per_formula_unit": 6.0, "magnetisation_T": 0.7, "site_moments_μB": {"Eu": 5.93, "O1": -0.04}, "list_of_orders": [{"order": "parallel spins", "energy_meV_per_magnetic_atom": 0}, {"order": "spins opposed in none of the Eu–Eu pairs at 4.27 Å, all at 6.10 Å and all at 6.30 Å", "energy_meV_per_magnetic_atom": 1.5}, {"order": "spins opposed in half of the Eu–Eu pairs at 4.27 Å, half at 6.10 Å and none at 6.30 Å", "energy_meV_per_magnetic_atom": 2.1}, {"order": "spins opposed in half of the Eu–Eu pairs at 4.27 Å, none at 6.10 Å and half at 6.30 Å", "energy_meV_per_magnetic_atom": 2.4}, {"order": "spins opposed in all of the Eu–Eu pairs at 4.27 Å, all at 6.10 Å and none at 6.30 Å", "energy_meV_per_magnetic_atom": 4.0}]}, "ground_state": {"method": "r²SCAN", "program": "dft", "energy_above_hull_meV_per_atom": 0}, "notes_on_the_results": {"notes": ["By their coarse meshes of k-points, the list's energies can be several meV off.", "Its Eu has a moment of about 6 μB, which marks it as trivalent, or nearly so. The real trivalent ion has no moment in its ground state, since its orbital moment, which is left out here, cancels its spin. r²SCAN also puts its one empty majority-spin 4f level at or just above the Fermi level, which closes any real gap or makes it far too narrow.", "This is the lowest state found from 15 collinear starts. The list's distances and energies, per Eu, are from rougher runs with fewer k-points, on the structure relaxed from parallel spins. With the full k-points, and relaxed only where that promised a gain, the best other state lies 1.5 meV per Eu higher. The list leaves out further states, from +2.5 up."]}}